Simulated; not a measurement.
{"formula": "SrCrF4", "space_group": "I4/mcm", "property": "orbital make-up of the electronic states", "method": {"name": "r²SCAN+U (U = 1 eV on Cr), with Löwdin's projections of the states", "program": "our DFT code", "known_error": "In our tests on eleven compounds of Cr to Ni, VASP's U, which acts on other orbitals than our DFT code's, gave the d states 1 to 9 points more of the valence edge, in one made the lowest empty state another band's, and moved the d states' centre up by up to 0.4 eV and the anion's p down by up to 0.6 in the five where those were compared, while another choice of orbitals often changes a share by 10 to 60% of itself."}, "notes": ["Our DFT code projects the states on free atoms' orbitals, made orthogonal by Löwdin's method, and our own script averages over energy, so counts and shares are approximate.", "A shell's centre is the mean energy of the middle 80% of its filled states, over all its element's atoms, and its marks are the means around their 10% and 90% points. Its count includes its share of the bonds, so a formally empty shell has one too.", "What a shell has below the lowest energy that is counted, as in the 2s bands of N, O and F, is left out, so its count can be short.", "Energies are from the valence-band top, and states are counted down to −12 eV. A shell may have gaps between its marks, so its centre is a mean and needn't be a level. Weight in a distant band can pull a mark far out, and the centre too.", "The U lowers the filled states of the shell that it acts on and raises the empty ones, so these figures depend on its size.", "The shares of the highest filled and the lowest empty state are means over any states that are degenerate with them. Those within 0.3 eV can differ, since a flatter band nearby can outweigh that state.", "The rest of the states lies in shells that aren't named, such as most elements' outer s, or in no orbital, as between the atoms. At the lowest empty state it is so large that the named shells are a poor description. Most metals' empty p shells aren't projected on, so their neighbours' counts and shares take in part of that weight.", "The empty d shell of Sr is projected on for the shares, and not for the counts.", "The d shell of Sr is wide enough to take in part of the neighbours' states, so its weight in the filled states can be too high.", "The remaining notes are on the crystal's structure and ground state.", "In our tests on five chlorides and bromides, the gap in r²SCAN with a U was up to 1.5 eV too narrow. We have tested no fluoride, whose gap may be several eV too narrow.", "r²SCAN+U can choose the wrong magnetic order, or give one to a crystal that really has none."], "caution": "The crystal's structure or ground state is in some doubt; see the notes after the results.", "structure": {"cell": {"a": 5.688, "c": 10.876}, "sites": [["Sr", "4a", 0, 0, 0.25], ["Cr", "4d", 0, 0.5, 0], ["F", "16l", 0.176, 0.676, 0.126]], "relaxed_in": "r²SCAN+U (U = 1 eV on Cr)", "starting_structure": "a measured one from the Crystallography Open Database"}, "values": {"filled_shells": {"Cr 3d": {"electrons_per_atom": 4.3, "centre_eV": -1.08, "lower_mark_eV": -5.6, "upper_mark_eV": -0.1}, "F 2p": {"electrons_per_atom": 5.7, "centre_eV": -5.07, "lower_mark_eV": -6.1, "upper_mark_eV": -4.2}}, "shares_within_0.3_eV_of_the_valence_band_top_percent": {"Cr 3d": 82, "F 2p": 10, "Sr 4d": 1, "the rest": 8}, "shares_within_0.3_eV_of_the_conduction_band_bottom_percent": {"Cr 3d": 77, "F 2p": 13, "Sr 4d": 2, "the rest": 8}, "shares_of_the_highest_filled_state_percent": {"Cr 3d": 81, "F 2p": 12, "the rest": 7}, "shares_of_the_lowest_empty_state_percent": {"Cr 3d": 17, "Sr 4d": 6, "F 2p": 2, "the rest": 75}, "other_spins_edge_below_the_valence_band_top_eV": 3.94, "other_spins_edge_above_the_conduction_band_bottom_eV": 0.05, "top_and_bottom_have_opposite_spins": true}, "ground_state": {"method": "r²SCAN+U", "program": "our DFT code", "energy_above_hull_meV_per_atom": 0, "magnetic_order": "ferromagnetic", "kind_of_order_is_decided_in_this_method": false}, "notes_on_the_results": {"notes": ["The remaining notes are on the crystal's structure and ground state.", "Learned potentials relaxed some other structures of this formula and put them higher, and DFT didn't calculate them, so one may still be lower.", "The lowest calculated mixture of competing phases rests on the fitted energy of Cr, with which that metal's compounds are usually off by 0.1 eV for each of its atoms, and seldom by over 0.3. Alloys and other metal-rich compounds of Cr are left out in r²SCAN+U, and one of them might lower the mixture.", "The magnetic order is undecided, since the lowest states are too close to rank with confidence.", "The gap depends on the order: in r²SCAN+U and on the same k-points, another state, with opposed spins and no net moment, has a gap that is 0.18 eV wider.", "The electrons with a U may settle in several states, and this is the lowest that a search found in this cell."]}, "run_times": {"this_property": ["Our DFT code, r²SCAN+U single point with density of states, 2 runs (12 atoms, 5×5×5 k-mesh, 11×11×11 k-mesh for the density of states, spin-polarised): 20 s each on 16 vCPUs (AMD EPYC).", "Of these, the runs added for the analysis of the shells (methods run: r²SCAN+U) used 5.3 vCPU-minutes.", "Of these, the runs added for the analysis of the band edges (methods run: r²SCAN+U) used 5.3 vCPU-minutes.", "A calculation may also rest on runs that weren't added for it."]}}